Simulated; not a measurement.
{"formula": "RuSb2", "space_group": "Pnnm", "property": "the gap and the moments in a hybrid functional", "method": {"name": "a hybrid functional, starting from the crystal as relaxed in r²SCAN", "program": "dft", "settings": {"hybrid": "B3LYP"}, "run_in": "B3LYP", "as_run": ["The DFT code calculated the crystal as relaxed in r²SCAN, with no atom moved, in B3LYP, which has 20% exact exchange at every range, with parameters fitted to molecules."], "in_general": "Bands and any moments are made self-consistent in the hybrid from the ground state's magnetic order, with atoms held and without spin–orbit coupling. The less a crystal screens, the more exact exchange it needs. In our tests against 125 nonmagnetic solids' measured gaps, HSE06 was mostly nearer where PBE0 gave under 5 eV, which averaged 0.5 too wide. PBE0 was nearer above. Beyond 6.5 eV both fell short. The DFT code gives the levels and the moments, and our own scripts find the band edges among them."}, "notes": ["The DFT code calculated the crystal as relaxed in r²SCAN, with no atom moved, in B3LYP, which has 20% exact exchange at every range, with parameters fitted to molecules."], "structure": {"cell": {"a": 5.979, "b": 6.714, "c": 3.214}, "sites": [["Ru", "2a", 0, 0, 0], ["Sb", "4g", 0.1825, 0.3588, 0]], "relaxed_in": "r²SCAN", "starting_structure": "a measured one from the Crystallography Open Database"}, "values": {"band_gap_by_B3LYP_in_eV": 0.93}, "notes_on_the_results": {"notes": ["Band gap (B3LYP): 0.93 eV, indirect, from the zone-boundary point k = (0.5, 0.5, 0.5) to a point near k = (0, 0, 0.28). The least direct gap is 1.30 eV, at a point near k = (0, 0.29, 0.26). r²SCAN's own gap is 0.15 eV, and its least direct gap is 0.60 eV. Here k is in the reciprocal axes of the conventional cell."]}, "run_times": {"this_calculation": ["B3LYP single point (6 atoms, 108 k-points): 27 s on 16 vCPUs (AMD EPYC).", "B3LYP single point with band energies, 3 runs (6 atoms, 108 k-points): from 46 s (bands at 7 k-points) to 2.0 min (bands at 10 k-points) on 16 vCPUs, summing to 4.5 min.", "Together these used 79 vCPU-minutes."]}}